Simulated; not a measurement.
{"formula": "BaSr4U3O14", "space_group": "Cmce", "property": "spin–orbit splittings at the band edges", "method": {"name": "r²SCAN with spin–orbit coupling", "program": "dft", "known_error": "In our tests on 11 semiconductors with no atom heavier than tellurium, r²SCAN's split-off energies were typically 5% under the measured ones (in Carrier and Wei, arXiv:cond-mat/0403409), while its gaps are usually too narrow, and its spin splittings have had only one test against measurement (Sakano et al., arXiv:1205.3005)."}, "notes": ["The bands, and so the gap, were made self-consistent with spin–orbit coupling, with no atom moved.", "The crystal has an inversion, which with time reversal keeps every level twofold, so no band's spins are split.", "The remaining notes are on the crystal's structure and ground state.", "Where empty 5f levels set the gap, that in r²SCAN can be far narrower than a hybrid functional's, and we haven't tested it against measurement.", "With spin–orbit coupling a gap in r²SCAN is usually too narrow, so it needn't be nearer the real one than the gap without."], "caution": "The crystal's structure or ground state is in some doubt; see the notes after the results.", "structure": {"cell": {"a": 11.394, "b": 11.399, "c": 11.001}, "sites": [["Ba", "4a", 0, 0, 0], ["Sr", "8e", 0.25, 0.0212, 0.25], ["Sr", "8f", 0, 0.2487, 0.2755], ["U", "4b", 0.5, 0, 0], ["U", "8c", 0.25, 0.25, 0], ["O", "8f", 0, 0.0651, 0.6632], ["O", "16g", 0.1267, 0.12, 0.4254], ["O", "16g", 0.1407, 0.1736, 0.1241], ["O", "16g", 0.1701, 0.1373, 0.8826]], "relaxed_in": "r²SCAN", "starting_structure": "a calculated one from the Materials Project"}, "values": {"r²SCAN_gap_without_the_coupling_eV": 2.29, "r²SCAN_gap_with_the_coupling_eV": 1.93, "valence_top_at": "Γ", "conduction_bottom_at": "Γ", "valence_spin_splitting_meV": 0, "valence_spin_splitting_coefficient_α_eV_Å": 0, "conduction_spin_splitting_meV": 0, "conduction_spin_splitting_coefficient_α_eV_Å": 0}, "ground_state": {"method": "r²SCAN", "program": "dft", "energy_above_hull_meV_per_atom": 0, "magnetic_order": "none"}, "notes_on_the_results": {"notes": ["Without the coupling, neither edge is a threefold level that lies clear of the other bands, so no split-off energy is given.", "The remaining notes are on the crystal's structure and ground state.", "The ground state's band edges weren't searched for again with spin–orbit coupling, so its gap with that may be too wide."]}, "run_times": {"this_property": ["r²SCAN+SOC single point with band energies (44 atoms, 16 k-points, with a search for the band edges over many further k-points): 61 s on 16 vCPUs (AMD EPYC)."]}}